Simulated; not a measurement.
{"formula": "CrFeGe2", "space_group": "P2_1", "property": "band gap", "method": {"name": "HSE06, without phonons or spin–orbit coupling", "program": "dft", "known_error": "In our tests HSE06 closed several narrow gaps, of up to 0.3 eV, and an optical one of 0.75 eV. A zero can also be false where the real crystal has a lower symmetry."}, "notes": ["The remaining notes are on the crystal's structure and ground state.", "r²SCAN puts the magnetic metals Cr, Fe and Co too low in energy beside many of their compounds, so one that has been made can seem unstable, most of all where that element is among its competing phases.", "r²SCAN can give a metal moments that are too large, or that the real one lacks, and can choose the wrong order."], "structure": {"cell": {"a": 4.727, "b": 4.8, "c": 4.746, "beta": 91.26}, "sites": [["Cr", "2a", 0.1485, 0, 0.1198], ["Fe", "2a", 0.3662, 0.7252, 0.618], ["Ge", "2a", 0.1573, 0.2038, 0.5969], ["Ge", "2a", 0.3399, 0.5184, 0.0953]], "relaxed_in": "r²SCAN", "starting_structure": "a calculated one from the Materials Project"}, "values": {"band_gap_eV": 0.0}, "ground_state": {"method": "r²SCAN", "program": "dft", "energy_above_hull_meV_per_atom": 93, "band_gap_eV": 0.0, "magnetic_order": "ferromagnetic"}, "notes_on_the_results": {"notes": ["Neither spin has a gap at the Fermi level in HSE06."]}, "run_times": {"this_property": ["HSE06 single point with band energies (8 atoms, 128 k-points, bands at 4 k-points, spin-polarised): 80 s on 16 vCPUs (AMD EPYC).", "HSE06 single point (8 atoms, 128 k-points, spin-polarised): 49 s on 16 vCPUs (AMD EPYC).", "Together these used 34 vCPU-minutes."]}}